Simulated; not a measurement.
{"title": "H₂O replacing CH₃ on (*O)₃Si(CH₃), on amorphous SiO₂ with 4.1 Si–CH₃ per nm², at site 1", "sort": "exchange of an end group", "process": "chemical etching, by neutral molecules or atoms in a vacuum, with no ions, light or solvent", "equation": "(*O)₃Si(CH₃) + H₂O(g) → (*O)₃Si(OH) + CH₄(g)", "notation": "A star marks an atom that is bound to the rest of the solid, a dot a dangling bond, and (g) one molecule or atom in the gas.", "surface": "amorphous SiO₂ with 4.1 Si–CH₃ per nm². The values are those of this slab's site 1 alone, and a glass's other sites can differ widely, even with the same formula.", "molecules": ["H₂O, water"], "series": [{"series": "A molecule breaks one of a surface atom's bonds (the proton's relay: none; the surface: amorphous SiO₂ with 4.1 Si–CH₃ per nm²; the site: 1; the bond: to CH₃; the atom's end groups: (CH₃); the atom's bonds to the solid: 3)", "what_changes": "the etchant", "here": "H₂O"}, {"series": "A molecule breaks one of a surface atom's bonds (the etchant: H₂O; the proton's relay: none; the atom's end groups: (CH₃); the atom's bonds to the solid: 3; the kind of bond: an end group's)", "what_changes": "the surface and its site", "here": "amorphous SiO₂ with 4.1 Si–CH₃ per nm²; site 1; (*O)₃Si(CH₃); bond to CH₃"}], "method": {"slab": "The slab was cut from a glass that the learned potential PET-MAD-S 1.6 quenched from the melt, and that r²SCAN+rVV10 relaxed to zero stress. Its lower part is held, and the cut bonds there are capped with H or OH. That potential chose which silanols to condense, and annealed the top, and r²SCAN+rVV10 then chose among several forms. CH₃ took the place of every silanol's OH, and one Si bears two. For this record DFT relaxed all but the 34 held atoms of the slab's 113 (Si₂₉C₆H₂₄O₅₄), in a periodic cell of 12.05 by 12.04 Å at 91° (1.45 nm²) that is 25 Å high. The cell's sides and the held atoms' places were set beforehand, with our DFT code, another plane-wave PAW code.", "dft": "Plane-wave PAW DFT in VASP 6.6.1, with a cutoff of 500 eV, the Γ point alone, Gaussian smearing of 0.01 eV and a dipole correction. Each gas is one molecule in a box, at the same cutoff. The PAW datasets are VASP's C_GW_new, H_GW, O_GW_new and Si, whose projectors are applied in real space on slabs. Structures were converged on r²SCAN+rVV10's own forces, to 0.03 eV/Å unless a doubt says otherwise, by our optimiser, in which a learned potential only chooses the next point. Each energy is then a single point from a fresh start, with its total moment held at a whole number. Where a closed shell on a slab had orbitals that polarise easily, or a narrow gap, a start with opposed moments was tried too, and a triplet if that won, if the gap was narrow or, in r²SCAN+rVV10, if one atom had filled and empty levels close together. A molecule with a small gap was tried at other total moments. Other methods began from r²SCAN+rVV10's moments, and on a slab kept an open shell's total. The lowest state is given, and that search can miss a lower one. The values in HSE06-D3(BJ), rev-vdW-DF2 and RPBE are such single points on r²SCAN+rVV10's structures, and not those methods' own minima or saddles. RPBE has no dispersion term, so can put a state that dispersion binds, as it does a large adsorbed molecule, far too high. Short launches in RPBE start each run, seed its spins, and print the charges of r²SCAN+rVV10's orbitals, which they then hold still. Their energies and forces, of which VASP can warn, aren't used. HSE06's exact exchange is on VASP's coarser grid (PRECFOCK = Fast), which by an estimate puts about 1% of such cases off by 0.02 to 0.05 eV, or over 10% of a small value.", "search": "Paths were searched with the potential PET-MAD (PET-MAD-S 1.6, learned from r²SCAN without spin), with D3(BJ) added. From 1 choice of reacting atoms it relaxed 99 poses with the bonds half made, tried to climb from 5 of them to saddles, and drove the bonds from 10 other starts, and found 15 paths, repeats included. 3 of the lowest paths were then tried in DFT. The record gives one that runs downhill from the gas if there is one, and otherwise the lowest, preferring those without side reactions. Each saddle has a negative curvature in DFT, and was followed down on both sides. A lower path, or another reaction altogether, may exist. Any barrier between the gas and the path's start wasn't searched for in DFT. Beside those counts, a second search from 24 new starts, with another learned potential, offered DFT one further path. The lowest product was also sought by a second search, from new starts.", "clusters": "A value “on a cluster” is the slab's in HSE06-D3(BJ), plus the named method's less HSE06-D3(BJ)'s on CH8O4Si, which is cut from each structure around the reacting atoms, with H on its 3 cut bonds. A gas is its own cluster. Those runs are PySCF's, all-electron and scalar-relativistic (X2C), with density fitting and no counterpoise correction. The functionals are in x2c-TZVPPall with added diffuse functions, and the VV10 and rVV10 terms are evaluated on densities that were converged without them. CCSD(T) is on restricted Hartree–Fock orbitals in x2c-TZVPPall, with a frozen core, and without the empty natural orbitals that MP2 and HSE06 hardly fill. MP2 adds those orbitals and the step to x2c-QZVPPall with diffuse functions, without extrapolating. Whatever the cluster leaves out, such as most of a molecule's binding by dispersion, stays the hybrid's. As a test of the cut, the change from r²SCAN+rVV10 to HSE06-D3(BJ) in the barrier differs by 0.00 eV between cluster and slab, or 0% of that value. In six steps of deposition, ωB97M-V's values on a cluster lay a mean 0.07 eV (6%) from its values on the whole slab in our DFT code, mostly binding more, and 0.19 eV (25%) for one adsorption.", "zero_point_terms": "They are harmonic, from the vibrations of 11 atoms at and around the reacting bonds, with all the others held. DFT's are from central differences of 0.03 Å, which soften the turning of an X–H, so that a free H₂'s or HF's reads up to about 200i cm⁻¹. "}, "known_errors": ["Where 17 saddles from the same search were set against experiments, mostly for small molecules on silicon and metals, r²SCAN+rVV10's energy from the gas was off by 0.38 eV on average (70% of their mean size), and too low in 16. Against seven measured activation energies of eliminations from silanes, halodisilanes and germanes in the gas, r²SCAN+rVV10 with zero-point terms was off by 0.18 eV on average (8%), and missed our mark on the changes between like reactions (0.28 eV off, or about 100% of their mean size). On those molecules ωB97M-V (7%) and CCSD(T) (5%) met our marks. The highest step of one atom's removal didn't predict the measured activation energies of eight whole etches of Si and SiO₂, and missed our mark. Three of those, all by halogens or their atoms, had a stage for which no path to a stable product was found, and the other five were off by 0.8 eV on average (about 80%). These checks, and any counts of repeated searches, are from calculations in our DFT code, another code. The quickest 26 of 28 steps that were searched afresh in both codes had the same sort of outcome, though in one a search found only a part of the path. Their r²SCAN+rVV10 barriers and other energies differed by a mean 0.018 eV (under 2%), and by at most 0.05 eV but for two reaction energies (0.13 and 0.28 eV), whose searches probably found different products. The other 2 weren't compared.", "In a random 44 steps with a whole barrier, a harder search from another seed moved that by a mean 0.04 eV (3%), and lowered no highest saddle by over 0.05 eV, but in two it found only a barrier 0.3 or 0.5 eV (5 or 48%) higher. Of eight with a partial or stray path, it lowered one by 1.05 eV (75% of those barriers' mean). Of 11 with no barrier, it gave a saddle in one. ", "Energies are electronic ones, extrapolated to no smearing, with no zero-point, thermal or entropy terms and no spin–orbit coupling. They hold for this slab and coverage, and the slab's size wasn't varied for this case."], "doubts": ["This is one patch of 1.5 nm² of one glass, whose sites differ from each other and from other patches'. It has strained small rings, and hollows about 5 Å deep. Its CH₃ are crowded, so taking one off can also release strain."], "reacting_bonds": {"mechanism_searched": "The reacting Si atom gains OH, and the C atom from which it parts gains H.", "site_and_mechanism": "directly", "bonds_to_form": ["Si79–O114", "C90–H115"], "bonds_to_break": ["O114–H115", "Si79–C90"]}, "outcome": "One saddle was found on the path.", "values": [{"quantity": "barrier", "definition": "The energy of the saddle less that of the path's start.", "eV": {"r²SCAN+rVV10": 2.04, "CCSD(T) on a cluster": 2.34, "HSE06-D3(BJ)": 2.17, "rev-vdW-DF2": 2.0, "RPBE": 2.16, "ωB97M-V on a cluster": 2.24}, "agreement": "The slab's 3 methods with dispersion span 0.17 eV, or 8% of r²SCAN+rVV10's value.", "zero_point_term_to_add_eV": {"r²SCAN+rVV10": -0.09}}, {"quantity": "saddle's energy from the gas", "definition": "The energy of the saddle less that of the reactants apart. It's negative where the saddle lies below the gas's level.", "eV": {"r²SCAN+rVV10": 1.67, "CCSD(T) on a cluster": 2.01, "HSE06-D3(BJ)": 1.82, "rev-vdW-DF2": 1.66, "RPBE": 2.11, "ωB97M-V on a cluster": 1.89}, "agreement": "The slab's 3 methods with dispersion agree on the sign, and span 0.16 eV, or 10% of r²SCAN+rVV10's value. RPBE, without dispersion, has the same sign as r²SCAN+rVV10.", "zero_point_term_to_add_eV": {"r²SCAN+rVV10": -0.03}}, {"quantity": "reverse barrier", "definition": "The energy of the saddle less that of the path's end.", "eV": {"r²SCAN+rVV10": 3.11, "CCSD(T) on a cluster": 3.46, "HSE06-D3(BJ)": 3.19, "rev-vdW-DF2": 3.01, "RPBE": 3.21, "ωB97M-V on a cluster": 3.31}, "agreement": "The slab's 3 methods with dispersion span 0.18 eV, or 6% of r²SCAN+rVV10's value.", "zero_point_term_to_add_eV": {"r²SCAN+rVV10": -0.07}}, {"quantity": "adsorption energy", "definition": "The energy of the path's start less that of the reactants apart. It's negative where the gas binds, before it reacts. Only places near the reacting sites were searched.", "eV": {"r²SCAN+rVV10": -0.38, "CCSD(T) on a cluster": -0.33, "HSE06-D3(BJ)": -0.35, "rev-vdW-DF2": -0.33, "RPBE": -0.05, "ωB97M-V on a cluster": -0.34}, "agreement": "The slab's 3 methods with dispersion agree on the sign, and span 0.05 eV, or 13% of r²SCAN+rVV10's value. RPBE, without dispersion, has the same sign as r²SCAN+rVV10.", "zero_point_term_to_add_eV": {"r²SCAN+rVV10": 0.06}}, {"quantity": "reaction energy", "definition": "The energy of the products apart less that of the reactants apart. It's negative where the step releases energy. The surface after was relaxed from this path's end, and may not be in its lowest form.", "eV": {"r²SCAN+rVV10": -1.24, "CCSD(T) on a cluster": -1.21, "HSE06-D3(BJ)": -1.13, "rev-vdW-DF2": -1.13, "RPBE": -1.17, "ωB97M-V on a cluster": -1.18}, "agreement": "The slab's 3 methods with dispersion agree on the sign, and span 0.11 eV, or 9% of r²SCAN+rVV10's value. RPBE, without dispersion, has the same sign as r²SCAN+rVV10.", "zero_point_term_to_add_eV": {"r²SCAN+rVV10": 0.02}}, {"quantity": "reaction energy before anything leaves", "definition": "The energy of the path's end less that of the reactants apart.", "eV": {"r²SCAN+rVV10": -1.44, "CCSD(T) on a cluster": -1.45, "HSE06-D3(BJ)": -1.37, "rev-vdW-DF2": -1.34, "RPBE": -1.11, "ωB97M-V on a cluster": -1.42}, "agreement": "The slab's 3 methods with dispersion agree on the sign, and span 0.10 eV, or 7% of r²SCAN+rVV10's value. RPBE, without dispersion, has the same sign as r²SCAN+rVV10.", "zero_point_term_to_add_eV": {"r²SCAN+rVV10": 0.04}}, {"quantity": "desorption energy of what leaves", "definition": "The energy of the products apart less that of the path's end. It includes the surface's relaxation afterwards, and no barrier to it was searched for.", "eV": {"r²SCAN+rVV10": 0.2, "CCSD(T) on a cluster": 0.24, "HSE06-D3(BJ)": 0.24, "rev-vdW-DF2": 0.21, "RPBE": -0.07, "ωB97M-V on a cluster": 0.24}, "agreement": "The slab's 3 methods with dispersion agree on the sign, and span 0.04 eV, or 20% of r²SCAN+rVV10's value. RPBE, without dispersion, has the opposite sign to r²SCAN+rVV10.", "zero_point_term_to_add_eV": {"r²SCAN+rVV10": -0.02}}], "rate_constants": {"about": "log₁₀ of rates in s⁻¹ over one saddle at one site, by harmonic transition-state theory. Each takes its method's energies, and r²SCAN+rVV10's quantum vibrations of the atoms that the zero-point terms cover, with those under 50 cm⁻¹ raised to that. The spread is that of the methods with dispersion. It isn't the whole error, since tunnelling, other paths, anharmonic motion and the other atoms' entropy are left out. None is given where a barrier is too low for the theory, or from a molecule that the method binds by under 3kT. They haven't been checked against measurements, and aren't rates of growth or etching.", "tables": [{"of": "From the gas over the saddle. It's for a free site and an ideal gas at 1 Torr, and holds while adsorbed molecules mostly desorb again. None is given where they would mostly fill the site.", "rates": [{"celsius": 25, "log10_per_second": {"r²SCAN+rVV10": -25.5, "CCSD(T) on a cluster": -31.3, "HSE06-D3(BJ)": -28.1, "rev-vdW-DF2": -25.4, "RPBE": -32.9, "ωB97M-V on a cluster": -29.3}, "spread_in_decades": 5.9}, {"celsius": 250, "log10_per_second": {"r²SCAN+rVV10": -13.7, "CCSD(T) on a cluster": -17.1, "HSE06-D3(BJ)": -15.2, "rev-vdW-DF2": -13.7, "RPBE": -18.0, "ωB97M-V on a cluster": -15.9}, "spread_in_decades": 3.4}, {"celsius": 600, "log10_per_second": {"r²SCAN+rVV10": -7.3, "CCSD(T) on a cluster": -9.3, "HSE06-D3(BJ)": -8.2, "rev-vdW-DF2": -7.3, "RPBE": -9.9, "ωB97M-V on a cluster": -8.6}, "spread_in_decades": 2.0}]}, {"of": "From the path's start over the saddle. The molecule can desorb instead, so this doesn't rank gases by how readily they react.", "rates": [{"celsius": 25, "log10_per_second": {"r²SCAN+rVV10": -21.6, "CCSD(T) on a cluster": -26.7, "HSE06-D3(BJ)": -23.8, "rev-vdW-DF2": -20.8, "RPBE": null, "ωB97M-V on a cluster": -24.9}, "spread_in_decades": 5.9}, {"celsius": 250, "log10_per_second": {"r²SCAN+rVV10": -7.7, "CCSD(T) on a cluster": -10.6, "HSE06-D3(BJ)": -8.9, "rev-vdW-DF2": -7.3, "RPBE": null, "ωB97M-V on a cluster": -9.6}, "spread_in_decades": 3.3}, {"celsius": 600, "log10_per_second": {"r²SCAN+rVV10": -0.3, "CCSD(T) on a cluster": -2.1, "HSE06-D3(BJ)": -1.1, "rev-vdW-DF2": -0.1, "RPBE": null, "ωB97M-V on a cluster": -1.4}, "spread_in_decades": 2.0}]}, {"of": "Backwards from the path's end over the saddle. The molecule can desorb instead, so this doesn't rank gases by how readily they react.", "rates": [{"celsius": 25, "log10_per_second": {"r²SCAN+rVV10": -40.9, "CCSD(T) on a cluster": -46.8, "HSE06-D3(BJ)": -42.3, "rev-vdW-DF2": -39.1, "RPBE": null, "ωB97M-V on a cluster": -44.3}, "spread_in_decades": 7.7}, {"celsius": 250, "log10_per_second": {"r²SCAN+rVV10": -19.2, "CCSD(T) on a cluster": -22.5, "HSE06-D3(BJ)": -19.9, "rev-vdW-DF2": -18.1, "RPBE": null, "ωB97M-V on a cluster": -21.1}, "spread_in_decades": 4.4}]}]}, "notes": ["A separate search over sites and conformers found no product of this equation alone that lies more than 0.05 eV below this path's."], "states": {"about": "All of these are r²SCAN+rVV10's, unless a key names another method. An atom's number is its place in the cell, and a bonded neighbour is any atom within about 1.3 times the sum of the covalent radii, which at a saddle can be a mere contact. Energies count from the surface before the step, with any arriving gas far away. An imaginary wavenumber is from DFT's curvature along a direction that the optimiser's model gave, so its size is roughly a lower limit. Stiff vibrations are the harmonic ones above 1300 cm⁻¹, of the atoms around the reacting bonds alone. A slab's gap and edges are those of the whole thin slab at its k-points, surface states and underside included, so they aren't the material's own. Where a molecule has no bound empty level, its LUMO is a state of its box. The dipole is the whole cell's, and is positive where its positive end is on top. Bader's charges are from VASP's smooth valence density, in basins that critic2 found, and in tests lay up to 0.23 e from those of our DFT code (about 6% of Si's, and 10% of H's). ", "in_order": [{"state": "the surface before the step", "is": "a minimum", "lengths_Å": {"Si79–C90": 1.85}, "stiff_vibrations_per_cm": [1447, 1453, 3032, 3105, 3135], "bonded_neighbours_Å": {"Si79": "O70 1.62, O80 1.64, O68 1.67, C90 1.85", "C90": "H91 1.09, H92 1.09, H93 1.09, Si79 1.85"}, "bader_charges_e": {"Si79": 3.11, "C90": -0.72}, "gap_eV": {"r²SCAN+rVV10": 6.14, "HSE06-D3(BJ)": 6.96}, "band_edges_from_the_vacuum_eV": {"r²SCAN+rVV10": {"highest_filled": -7.25, "lowest_empty": -1.11}, "HSE06-D3(BJ)": {"highest_filled": -7.94, "lowest_empty": -0.98}}, "dipole_e_Å": 0.11}, {"state": "the arriving gas", "is": "a molecule of H₂O", "lengths_Å": {"O114–H115": 0.96}, "stiff_vibrations_per_cm": [1629, 3778, 3882], "bonded_neighbours_Å": {"O114": "H115 0.96, H116 0.96", "H115": "O114 0.96"}, "bader_charges_e": {"O114": -1.25, "H115": 0.62}, "homo_lumo_gap_eV": {"r²SCAN+rVV10": 7.19, "HSE06-D3(BJ)": 7.95}}, {"state": "the path's start", "is": "a minimum", "energy_eV": -0.38, "lengths_Å": {"Si79–O114": 3.71, "C90–H115": 4.01, "O114–H115": 0.97, "Si79–C90": 1.85}, "stiff_vibrations_per_cm": [1446, 1452, 1652, 3033, 3106, 3139, 3740, 3811], "bonded_neighbours_Å": {"Si79": "O70 1.63, O80 1.65, O68 1.67, C90 1.85", "C90": "H91 1.09, H92 1.09, H93 1.09, Si79 1.85", "O114": "H116 0.96, H115 0.97", "H115": "O114 0.97"}, "bader_charges_e": {"Si79": 3.11, "C90": -0.78, "O114": -1.26, "H115": 0.63, "sum over the atoms from the gas": -0.01}, "gap_eV": {"r²SCAN+rVV10": 5.75, "HSE06-D3(BJ)": 6.93}, "dipole_e_Å": -0.13}, {"state": "the saddle", "is": "a saddle", "energy_eV": 1.67, "lengths_Å": {"Si79–O114": 1.87, "C90–H115": 1.36, "O114–H115": 1.23, "Si79–C90": 2.22}, "angles_deg": {"H115–O114–Si79": 70, "C90–Si79–O114": 76, "O114–H115–C90": 157, "Si79–C90–H115": 56}, "imaginary_wavenumber_per_cm": 1127, "stiff_vibrations_per_cm": [1345, 1422, 1446, 1743, 2970, 3098, 3171, 3758], "bonded_neighbours_Å": {"Si79": "O70 1.64, O80 1.65, O68 1.71, O114 1.87, H115 1.85, C90 2.22", "C90": "H91 1.09, H92 1.09, H93 1.10, H115 1.36, Si79 2.22", "O114": "H116 0.97, H115 1.23, Si79 1.87", "H115": "O114 1.23, C90 1.36, Si79 1.85"}, "bader_charges_e": {"Si79": 3.15, "C90": -0.57, "O114": -1.35, "H115": 0.47}, "gap_eV": {"r²SCAN+rVV10": 5.97, "HSE06-D3(BJ)": 6.71}, "dipole_e_Å": 0.31}, {"state": "the path's end", "is": "a minimum", "energy_eV": -1.44, "lengths_Å": {"Si79–O114": 1.63, "C90–H115": 1.09, "O114–H115": 3.83, "Si79–C90": 5.58}, "bonded_neighbours_Å": {"Si79": "O70 1.61, O114 1.63, O80 1.64, O68 1.66", "C90": "H91 1.09, H115 1.09, H92 1.09, H93 1.09", "O114": "H116 0.96, Si79 1.63", "H115": "C90 1.09"}, "bader_charges_e": {"Si79": 3.23, "C90": 0.03, "O114": -1.45, "H115": -0.01}, "gap_eV": {"r²SCAN+rVV10": 6.11, "HSE06-D3(BJ)": 6.93}, "dipole_e_Å": 0.11}, {"state": "the surface after the step", "is": "a minimum", "lengths_Å": {"Si79–O114": 1.63}, "stiff_vibrations_per_cm": [3842], "bonded_neighbours_Å": {"Si79": "O70 1.61, O114 1.63, O80 1.64, O68 1.66", "O114": "H116 0.96, Si79 1.63"}, "bader_charges_e": {"Si79": 3.23, "O114": -1.45}, "gap_eV": {"r²SCAN+rVV10": 6.12, "HSE06-D3(BJ)": 6.92}, "band_edges_from_the_vacuum_eV": {"r²SCAN+rVV10": {"highest_filled": -7.23, "lowest_empty": -1.11}, "HSE06-D3(BJ)": {"highest_filled": -7.92, "lowest_empty": -1.0}}, "dipole_e_Å": 0.13}, {"state": "the leaving gas", "is": "a molecule of CH₄", "lengths_Å": {"C90–H115": 1.09}, "bonded_neighbours_Å": {"C90": "H91 1.09, H93 1.09, H92 1.09, H115 1.09", "H115": "C90 1.09"}, "bader_charges_e": {"C90": 0.06, "H115": 0.02}, "homo_lumo_gap_eV": {"r²SCAN+rVV10": 9.67, "HSE06-D3(BJ)": 10.15}}]}, "structures": {"about": "Positions in Å of the reacting groups and the atoms that hold them, with the vacuum along +z. The minima and saddles are r²SCAN+rVV10's. The slab is periodic in its plane, so two bonded atoms may be printed a cell apart.", "the path's start": "O68 11.73 6.20 13.45; O70 9.74 6.98 15.00; Si79 11.33 6.64 15.01; O80 12.13 8.03 15.40; C90 11.94 5.40 16.24; H91 11.97 4.38 15.86; H92 12.95 5.69 16.53; H93 11.33 5.41 17.15; O114 10.04 9.58 16.86; H115 10.92 9.26 16.63; H116 9.48 9.10 16.25", "the saddle": "O68 11.78 6.20 13.54; O70 9.79 7.03 14.76; Si79 11.34 6.62 15.13; O80 12.27 7.92 15.51; C90 12.65 4.94 15.76; H91 12.36 4.15 15.07; H92 13.60 5.39 15.48; H93 12.84 4.44 16.72; O114 10.87 6.32 16.91; H115 11.81 5.60 16.60; H116 11.06 7.11 17.44", "the path's end": "O68 11.71 6.23 13.43; O70 9.71 6.99 14.95; Si79 11.29 6.69 14.96; O80 12.13 8.03 15.40; C90 15.24 2.77 15.30; H91 15.67 1.79 15.05; H92 15.73 3.54 14.71; H93 15.39 2.97 16.36; O114 11.71 5.54 16.04; H115 14.18 2.77 15.07; H116 12.42 5.81 16.63"}, "run_times": ["search for the step's paths with the learned potential PET-MAD and D3(BJ) (116 atoms): 1,516 s on 16 vCPUs (AMD EPYC).", "starts for a second search with the learned potential PET-MAD and D3(BJ) (116 atoms): 466 s on 8 vCPUs (AMD EPYC).", "searches for saddles and their ends with a learned potential, and not DFT (116 atoms): 27 s on one shared H100.", "single points on a second search's paths with the learned potential PET-MAD and D3(BJ) (116 atoms): 79 s on 4 vCPUs (AMD EPYC).", "search for the lowest product with the learned potential PET-MAD and D3(BJ) (116 atoms): 537 s on 16 vCPUs (AMD EPYC).", "first guesses at the step's saddles with the learned potential PET-MAD and D3(BJ) (116 atoms): 521 s on 16 vCPUs (AMD EPYC).", "relaxations with a learned potential, and not DFT (111 atoms): 30 s on one shared H100.", "checks of the proposed structures with the learned potential PET-MAD and D3(BJ) (116 atoms): 68 s on 8 vCPUs (AMD EPYC).", "single points of a molecule or a capped cluster in HSE06-D3(BJ), ωB97M-V, r²SCAN+rVV10, in a triple-zeta basis, in PySCF, 7 runs (3 to 14 atoms): 12 to 111 s each on 8 vCPUs (AMD EPYC).", "CCSD(T) of a molecule or a capped cluster in a triple-zeta basis, with MP2 in a quadruple-zeta one, in PySCF, 7 runs (3 to 14 atoms): 6 to 170 s each on 8 vCPUs (AMD EPYC)."]}